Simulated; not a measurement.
{"formula": "V13Cr3", "space_group": "Amm2", "property": "Bader charges", "method": {"name": "r²SCAN, with Bader's analysis of the density", "program": "our DFT code", "known_error": "In our tests on over 100 crystals, our DFT code's and VASP's mean charges of an element differed by 0.01 e in the median, and by about 0.3 e at most, in perchlorates, where our DFT code's match a calculation with all the electrons."}, "notes": ["Sites are numbered by element in the order of the structure's list, and are given only where an element's atoms differ by 0.05 e or more.", "A Bader charge is not an oxidation state: in a salt it's usually smaller, and in an alloy it also counts how the atoms share the space.", "Our own script averages the atoms' charges, and gives any maximum of the density on a bond between two like atoms of a non-metal or metalloid to those atoms.", "Electrons between the atoms, as in an electride, count as an atom's unless the density has a maximum there.", "The remaining notes are on the crystal's structure and ground state.", "r²SCAN puts the magnetic metals Cr, Fe and Co too low in energy beside many of their compounds, so one that has been made can seem unstable, most of all where that element is among its competing phases.", "r²SCAN can give a metal moments that are too large, or that the real one lacks, and can choose the wrong order."], "structure": {"cell": {"a": 5.923, "b": 8.436, "c": 8.389}, "sites": [["V", "2a", 0, 0, 0.0003], ["V", "2a", 0, 0, 0.4947], ["V", "2b", 0.5, 0, 0], ["V", "4c", 0.2518, 0, 0.7442], ["V", "4d", 0, 0.2489, 0.2464], ["V", "4e", 0.5, 0.2485, 0.2464], ["V", "8f", 0.251, 0.2497, 0.4971], ["Cr", "2b", 0.5, 0, 0.4932], ["Cr", "4c", 0.2512, 0, 0.249]], "relaxed_in": "r²SCAN", "starting_structure": "a calculated one from the Alexandria database"}, "values": {"mean_charges_e": {"V": 0.11, "Cr": -0.48}, "charges_of_unlike_sites_e": {"V1": 0.1, "V2": 0.17, "V3": 0.11, "V4": 0.04, "V5": 0.12, "V6": 0.15, "V7": 0.1}, "mean_basin_volumes_Å3": {"V": 12.8, "Cr": 14.3}}, "ground_state": {"method": "r²SCAN", "program": "our DFT code", "energy_above_hull_meV_per_atom": 14, "magnetic_order": "antiferromagnetic"}, "run_times": {"this_property": ["Our DFT code, r²SCAN single point with Bader charges (32 atoms, 210 k-points, spin-polarised): 8.3 min on 16 vCPUs (AMD EPYC)."]}}